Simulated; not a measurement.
{"guest": "B", "face": "Ru(10-11)", "about": "B on the face and between the atoms under it. That bears on whether it gathers at the face of a growing film of Ru, or is buried in it. The face was cut from the crystal with a = 2.71, c = 4.28 Å.", "coverage": "1 B atom in the cell, or 1.5 on each nm²", "method": "Plane-wave PAW DFT in VASP 6.6.1, with its usual datasets at 450 eV. rev-vdW-DF2 made the structures, from the proposals of the learned potential PET-MAD. RPBE, BEEF-vdW and r²SCAN+rVV10 are single points on those, with all lengths scaled to each one's own lattice. The face is an ideal one, in a small cell with no other defect, and energies are electronic unless they say otherwise. The slab is Ru60, 10.5 Å thick with its lowest 20 atoms held, in a cell of 0.66 nm² by 24.1 Å. Its k-mesh is 3×3 for structures and 4×4 shifted for energies, which are extrapolated from a Gaussian smearing of 0.2 eV, and have a dipole correction. The slab's runs have no spin, and each state was tested for a magnet from one start in rev-vdW-DF2. Against rev-vdW-DF2's, lengths are +0.9% in RPBE, +0.8% in BEEF-vdW, -0.3% in r²SCAN+rVV10. A depth is measured from the surface that a ball of radius 4 Å traces as it rolls over the film's nuclei. An atom is on the face where that is negative, shallow down to 2.15 Å, and deep from there to 4.3 Å.", "search": "PET-MAD relaxed 155 starts of the atom, on the face and under it, and found 13 minima that leave the other atoms on their sites. DFT relaxed the lowest few of each zone. A zone's state is the lowest that ended there. Any structure in which whole planes of the film had slid was set aside, even if lower, since these values are for the unfaulted film. PET-MAD then tried 23 bands between near minima, and 48 pushes of the atom. A top is the highest saddle that DFT converged on the lowest route that was found between two states, and was followed down on both sides. A route may begin at any site on the face whose depth is less than −0.8 Å, since moves along the face are taken to be easier. A lower state or route may exist, and a hop this near the face needn't have the bulk's barrier. Last, as a test, each buried state with a film atom over 0.6 Å off its clean site was shaken at random, by about 0.08 Å an atom, and relaxed again. One such shake can miss an unstable state.", "known_errors": ["Our check against measurements, mostly quoted ones, had only lone atoms in pure metals, with no halogen and only two on a lattice site. It added the interstitials' zero-point energies. For the deepest H's energy against the enthalpy of solution in the bulk, in 14 cases (H), rev-vdW-DF2 was off by a mean 0.11 eV (24% of their mean size), and by 21% in the changes between them, which met our mark. The first figure is 42% in RPBE, 52% in BEEF-vdW and 23% in r²SCAN+rVV10. For the face's state against the deepest, beside the enthalpy of segregation, in 15 cases (C, S, Si and H), rev-vdW-DF2 was off by a mean 0.29 eV (23% of their mean size), and by 56% in the changes between them, which missed our mark. The first figure is 25% in RPBE, 25% in BEEF-vdW and 30% in r²SCAN+rVV10. Those on a lattice site were off by 0.70 eV (50%) and 0.75 eV (79%), against measurements that we had marked beforehand as weak.", "For the barriers against measured ones, most of which are of diffusion in the bulk and were set beside the inner hop's, in 15 cases (C, H, N and O), rev-vdW-DF2 was off by a mean 0.24 eV (18% of their mean size), and by 34% in the changes between them, which missed our mark. The first figure is 17% in RPBE, 19% in BEEF-vdW and 19% in r²SCAN+rVV10.", "In random samples, the differences between a case's states and tops moved by a mean 0.01 eV (1% of their mean size) and at most 0.10 eV, in 174 cases, with two more k-points each way in rev-vdW-DF2. Lone atoms' formation energies then moved by a mean 0.01 eV (1% of their mean size) and at most 0.14 eV, in 171 cases. The Bader charges' grid wasn't tested.", "Our DFT code, a second code with its own datasets, differed on the energies between states and tops by a mean 0.02 eV (1% of their mean size) and at most 0.14 eV, in 122 cases, and in r²SCAN+rVV10 by a mean 0.02 eV (1% of their mean size) and at most 0.15 eV, in 122 cases. It didn't repeat the formation energies.", "On lattice sites, a larger slab moved those differences in rev-vdW-DF2 by a mean 0.11 eV (13% of their mean size) and at most 0.53 eV, in 18 cases, and the formation energies by a mean 0.09 eV (5% of their mean size) and at most 0.59 eV, in 20 cases.", "Between the atoms, a larger slab moved those differences in rev-vdW-DF2 by a mean 0.08 eV (4% of their mean size) and at most 0.37 eV, in 9 cases, and the formation energies by a mean 0.05 eV (4% of their mean size) and at most 0.20 eV, in 9 cases.", "With three times the starts, on the same potential, 1 of 119 states and 1 of 15 tops were new or over 0.05 eV lower."], "states": {"on the face": {"formation_energy_eV": {"from": "BH3 less 3/2 H2, in the gas", "rev-vdW-DF2": -2.23, "RPBE": -1.98, "BEEF-vdW": -1.95, "r²SCAN+rVV10": -2.36, "range": "0.41 eV, 19% of their mean size", "signs": "agree"}, "in_rev-vdW-DF2": {"depth_Å": -1.2, "height_over_the_clean_face's_outermost_atoms_Å": 0.58, "nearest_neighbours_Å": {"Ru": [2.08, 2.08, 2.09, 2.09, 2.53]}, "bader_charge_e": -0.08, "largest_move_of_a_film_atom_Å": 0.09, "strain_energy_of_the_film_without_its_guests_on_the_structures_mesh_eV": 0.17, "wavenumbers_cm-1": "389 564 568", "it_and_its_neighbours_Å": "B 0.00 0.00 0.58; Ru 0.33 -1.98 0.03; Ru -1.98 -0.31 0.03; Ru -0.33 1.90 -0.24; Ru 1.91 0.29 -0.24; Ru -0.15 -0.21 -1.94"}}, "shallow": {"formation_energy_eV": {"from": "BH3 less 3/2 H2, in the gas", "rev-vdW-DF2": -0.79, "RPBE": -0.63, "BEEF-vdW": -0.67, "r²SCAN+rVV10": -0.81, "range": "0.18 eV, 25% of their mean size", "signs": "agree"}, "energy_over_that_on_the_face_eV": {"rev-vdW-DF2": 1.44, "RPBE": 1.34, "BEEF-vdW": 1.28, "r²SCAN+rVV10": 1.55, "range": "0.27 eV, 19% of their mean size", "signs": "agree"}, "in_rev-vdW-DF2": {"depth_Å": 0.24, "height_over_the_clean_face's_outermost_atoms_Å": -0.42, "nearest_neighbours_Å": {"Ru": [1.98, 2.15, 2.15, 2.26, 2.29]}, "bader_charge_e": 0.08, "largest_move_of_a_film_atom_Å": 1.27, "strain_energy_of_the_film_without_its_guests_on_the_structures_mesh_eV": 1.94, "wavenumbers_cm-1": "312 363 656", "it_and_its_neighbours_Å": "B 0.00 0.00 -0.42; Ru 1.54 0.12 0.82; Ru -1.86 -1.06 -0.31; Ru -0.09 -0.95 -2.35; Ru -1.60 1.54 0.02; Ru 0.15 1.68 -1.97"}}, "deep": {"formation_energy_eV": {"from": "BH3 less 3/2 H2, in the gas", "rev-vdW-DF2": -0.18, "RPBE": -0.07, "BEEF-vdW": -0.13, "r²SCAN+rVV10": -0.14, "range": "0.11 eV, 85% of their mean size", "signs": "agree"}, "energy_over_that_on_the_face_eV": {"rev-vdW-DF2": 2.05, "RPBE": 1.91, "BEEF-vdW": 1.82, "r²SCAN+rVV10": 2.22, "range": "0.40 eV, 20% of their mean size", "signs": "agree"}, "in_rev-vdW-DF2": {"depth_Å": 2.82, "height_over_the_clean_face's_outermost_atoms_Å": -3.12, "nearest_neighbours_Å": {"Ru": [2.03, 2.03, 2.03, 2.04, 2.04, 2.04]}, "bader_charge_e": -0.03, "largest_move_of_a_film_atom_Å": 0.18, "strain_energy_of_the_film_without_its_guests_on_the_structures_mesh_eV": 0.91, "wavenumbers_cm-1": "640 680 698", "it_and_its_neighbours_Å": "B 0.00 0.00 -3.12; Ru 1.05 1.45 -4.06; Ru 0.83 -1.32 -4.42; Ru -1.52 0.37 -4.42; Ru -0.84 1.32 -1.81; Ru 1.52 -0.38 -1.81; Ru -1.05 -1.46 -2.15"}}}, "barriers": {"rates": "By transition-state theory for one atom, at kT/h over the highest in free energy of the top and the two states, with no tunnelling or count of equivalent paths. Only that atom vibrates, harmonically and as in rev-vdW-DF2, with modes under 50 cm⁻¹ raised to that. At a top it has the two modes across its own motion.", "°C": [200, 300, 400], "from the face to the shallow state": {"route": "PET-MAD's route has 1 saddle. DFT tried the tops of 3 routes.", "inward": {"barrier_eV": {"rev-vdW-DF2": 1.86, "RPBE": 1.78, "BEEF-vdW": 1.77, "r²SCAN+rVV10": 1.92, "range": "0.15 eV, 8% of their mean size"}, "rev-vdW-DF2_zero_point_change_to_the_top_eV": -0.03, "rev-vdW-DF2_prefactor_at_300_°C_per_s": "1.0e+13", "log10_rate_constant_per_s": {"rev-vdW-DF2": [-6.6, -3.1, -0.7], "RPBE": [-5.7, -2.4, 0.0], "BEEF-vdW": [-5.6, -2.3, 0.0], "r²SCAN+rVV10": [-7.2, -3.6, -1.1], "range": [1.6, 1.3, 1.1]}}, "outward": {"barrier_eV": {"rev-vdW-DF2": 0.43, "RPBE": 0.44, "BEEF-vdW": 0.49, "r²SCAN+rVV10": 0.37, "range": "0.12 eV, 28% of their mean size"}, "rev-vdW-DF2_zero_point_change_to_the_top_eV": -0.02, "rev-vdW-DF2_prefactor_at_300_°C_per_s": "7.5e+12", "log10_rate_constant_per_s": {"rev-vdW-DF2": [8.5, 9.3, 9.9], "RPBE": [8.4, 9.2, 9.8], "BEEF-vdW": [7.8, 8.8, 9.4], "r²SCAN+rVV10": [9.1, 9.8, 10.3], "range": [1.3, 1.0, 0.9]}}, "top_in_rev-vdW-DF2": {"depth_Å": -1.14, "height_over_the_clean_face's_outermost_atoms_Å": 0.74, "nearest_neighbours_Å": {"Ru": [1.94, 1.96, 2.19]}, "bader_charge_e": 0.1, "largest_move_of_a_film_atom_Å": 0.86, "strain_energy_of_the_film_without_its_guests_on_the_structures_mesh_eV": 1.48, "wavenumbers_cm-1": "276 717", "it_and_its_neighbours_Å": "B 0.00 0.00 0.74; Ru 1.86 0.43 0.40; Ru -1.42 -0.85 -0.32; Ru -1.06 1.80 0.05"}, "minima_on_its_two_sides_in_rev-vdW-DF2": {"outer": {"is": "on the face", "depth_Å": -1.54, "eV_against_the_top_on_the_structures_mesh": -0.54}, "inner": {"is": "shallow", "depth_Å": 0.25, "eV_against_the_top_on_the_structures_mesh": -0.43}}}, "from the shallow state to the deep state": {"route": "PET-MAD's route has 2 saddles, of which DFT tried the highest 1. DFT tried the tops of 3 routes.", "inward": {"barrier_eV": {"rev-vdW-DF2": 2.26, "RPBE": 2.16, "BEEF-vdW": 2.11, "r²SCAN+rVV10": 2.38, "range": "0.27 eV, 12% of their mean size"}, "rev-vdW-DF2_zero_point_change_to_the_top_eV": 0.02, "rev-vdW-DF2_prefactor_at_300_°C_per_s": "4.2e+12", "log10_rate_constant_per_s": {"rev-vdW-DF2": [-11.6, -7.4, -4.4], "RPBE": [-10.6, -6.5, -3.7], "BEEF-vdW": [-10.0, -6.1, -3.3], "r²SCAN+rVV10": [-12.9, -8.5, -5.3], "range": [2.9, 2.4, 2.0]}}, "outward": {"barrier_eV": {"rev-vdW-DF2": 1.64, "RPBE": 1.59, "BEEF-vdW": 1.57, "r²SCAN+rVV10": 1.72, "range": "0.15 eV, 9% of their mean size"}, "rev-vdW-DF2_zero_point_change_to_the_top_eV": -0.03, "rev-vdW-DF2_prefactor_at_300_°C_per_s": "8.7e+12", "log10_rate_constant_per_s": {"rev-vdW-DF2": [-4.3, -1.3, 0.9], "RPBE": [-3.8, -0.9, 1.2], "BEEF-vdW": [-3.5, -0.6, 1.4], "r²SCAN+rVV10": [-5.1, -1.9, 0.3], "range": [1.6, 1.3, 1.1]}}, "top_in_rev-vdW-DF2": {"depth_Å": 2.17, "height_over_the_clean_face's_outermost_atoms_Å": -2.58, "nearest_neighbours_Å": {"Ru": [1.9, 1.9, 1.91]}, "bader_charge_e": 0.54, "largest_move_of_a_film_atom_Å": 0.38, "strain_energy_of_the_film_without_its_guests_on_the_structures_mesh_eV": 2.17, "wavenumbers_cm-1": "778 806", "it_and_its_neighbours_Å": "B 0.00 0.00 -2.58; Ru -1.62 0.59 -1.78; Ru 1.07 -1.35 -1.78; Ru 0.54 0.75 -4.25"}, "minima_on_its_two_sides_in_rev-vdW-DF2": {"outer": {"is": "shallow", "depth_Å": 1.5, "eV_against_the_top_on_the_structures_mesh": -1.97}, "inner": {"is": "deep", "depth_Å": 2.82, "eV_against_the_top_on_the_structures_mesh": -1.64}}}}, "notes_on_the_results": {"doubts": ["The shallow state has one of the film's atoms 1.3 Å off its site, so its energy includes that rearrangement."]}, "run_times": ["rev-vdW-DF2 single points on a crystal at several volumes in VASP (2 atoms): 370 s on 16 vCPUs (AMD EPYC).", "RPBE single points on a crystal at several volumes in VASP (2 atoms): 45 s on 16 vCPUs (AMD EPYC).", "BEEF-vdW single points on a crystal at several volumes in VASP (2 atoms): 384 s on 16 vCPUs (AMD EPYC).", "r²SCAN+rVV10 single points on a crystal at several volumes in VASP (2 atoms): 132 s on 16 vCPUs (AMD EPYC).", "a search with the learned potential PET-MAD, 6 runs (60 to 61 atoms): 20 to 1,105 s each on 16 vCPUs (AMD EPYC, Intel Xeon).", "rev-vdW-DF2 relaxation of a slab in VASP, with the learned potential PET-MAD choosing the steps, 11 runs (60 to 61 atoms): 820 to 2,138 s each on 16 vCPUs (AMD EPYC, Intel Xeon).", "rev-vdW-DF2 single point on a slab in VASP, with Bader's charges by critic2, 7 runs (60 to 61 atoms): 913 to 1,368 s each on 16 vCPUs (AMD EPYC, Intel Xeon).", "RPBE, BEEF-vdW and r²SCAN+rVV10 single points on a slab in VASP, 6 runs (60 to 61 atoms): 4,282 to 5,728 s each on 16 vCPUs (AMD EPYC, Intel Xeon).", "rev-vdW-DF2 test for spin in VASP (60 atoms): 2,128 s on 16 vCPUs (Intel Xeon).", "rev-vdW-DF2 test for spin, force constants of a guest, and single point without it in VASP, 5 runs (61 atoms): 3,687 to 6,726 s each on 16 vCPUs (AMD EPYC, Intel Xeon).", "rev-vdW-DF2 search for a saddle in VASP, with the learned potential PET-MAD choosing the steps, 6 runs (61 atoms): 2,571 to 4,236 s each on 16 vCPUs (AMD EPYC, Intel Xeon).", "rev-vdW-DF2 relaxations from a saddle's two sides in VASP, with the learned potential PET-MAD choosing the steps, 2 runs (61 atoms): 5,905 to 5,964 s each on 16 vCPUs (AMD EPYC, Intel Xeon).", "rev-vdW-DF2 band between two minima in VASP, with the learned potential PET-MAD choosing the steps (61 atoms): 22,443 s on 32 vCPUs (AMD EPYC).", "rev-vdW-DF2 relaxation of a molecule, and its single points in four functionals, in VASP, 2 runs (2 to 4 atoms): 132 to 462 s each on 16 vCPUs (AMD EPYC)."]}